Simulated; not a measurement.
{"formula": "C18H15ISn", "space_group": "P-1", "property": "Bader charges", "method": {"name": "r²SCAN+rVV10, with Bader's analysis of the density", "program": "our DFT code", "known_error": "In our tests on over 100 crystals, our DFT code's and VASP's mean charges of an element differed by 0.01 e in the median, and by about 0.3 e at most, in perchlorates, where our DFT code's match a calculation with all the electrons."}, "notes": ["Sites are numbered by element in the order of the structure's list, and are given only where an element's atoms differ by 0.05 e or more.", "A Bader charge is not an oxidation state: in a salt it's usually smaller, and in an alloy it also counts how the atoms share the space.", "Our own script averages the atoms' charges, and gives any maximum of the density on a bond between two like atoms of a non-metal or metalloid to those atoms.", "The values leave out spin–orbit coupling.", "The remaining notes are on the crystal's structure and ground state.", "In a crystal of molecules, the gap in r²SCAN+rVV10 was typically 35 to 45% narrower than by G₀W₀ in our tests."], "values": {"mean_charges_e": {"Sn": 1.55, "C": -0.1, "H": 0.05, "I": -0.47}, "charges_of_unlike_sites_e": {"C1": -0.05, "C2": -0.41, "C3": -0.04, "C4": -0.04, "C5": -0.03, "C6": -0.03, "C7": -0.41, "C8": -0.04, "C9": -0.04, "C10": -0.04, "C11": -0.05, "C12": -0.05, "C13": -0.41, "C14": -0.05, "C15": -0.05, "C16": -0.04, "C17": -0.05, "C18": -0.04}, "mean_basin_volumes_Å3": {"Sn": 19.5, "C": 12.0, "H": 7.0, "I": 56.7}}, "structure": {"cell": {"a": 9.409, "b": 9.397, "c": 9.882, "alpha": 76.53, "beta": 82.04, "gamma": 71.77}, "sites": [["Sn", "2i", 0.1635, 0.3854, 0.2695], ["C", "2i", 0.0177, 0.2749, 0.7744], ["C", "2i", 0.0308, 0.6919, 0.6958], ["C", "2i", 0.0399, 0.1176, 0.8023], ["C", "2i", 0.062, 0.7713, 0.5624], ["C", "2i", 0.0788, 0.9418, 0.1433], ["C", "2i", 0.1309, 0.6589, 0.7986], ["C", "2i", 0.1246, 0.626, 0.2007], ["C", "2i", 0.1939, 0.8132, 0.5309], ["C", "2i", 0.2195, 0.8442, 0.1144], ["C", "2i", 0.2624, 0.7017, 0.767], ["C", "2i", 0.243, 0.6867, 0.1441], ["C", "2i", 0.2949, 0.7768, 0.6327], ["C", "2i", 0.2878, 0.3088, 0.4509], ["C", "2i", 0.3271, 0.1554, 0.5187], ["C", "2i", 0.3304, 0.4141, 0.5034], ["C", "2i", 0.412, 0.3663, 0.6213], ["C", "2i", 0.4082, 0.1078, 0.6367], ["C", "2i", 0.4512, 0.2131, 0.6874], ["H", "2i", -0.0144, 0.7988, 0.4811], ["H", "2i", 0.1119, 0.3194, 0.7323], ["H", "2i", 0.1082, 0.599, 0.9035], ["H", "2i", 0.0609, 0.0644, 0.1208], ["H", "2i", 0.1502, 0.0411, 0.7823], ["H", "2i", 0.2182, 0.8717, 0.4258], ["H", "2i", 0.3406, 0.6746, 0.8468], ["H", "2i", 0.3104, 0.8916, 0.0675], ["H", "2i", 0.2951, 0.0717, 0.4797], ["H", "2i", 0.3004, 0.5341, 0.4529], ["H", "2i", 0.3539, 0.6118, 0.1219], ["H", "2i", 0.3998, 0.8052, 0.607], ["H", "2i", 0.4389, -0.0113, 0.6896], ["H", "2i", 0.4445, 0.4488, 0.661], ["H", "2i", 0.516, 0.1749, 0.7783], ["I", "2i", 0.3455, 0.2505, 0.0636]], "relaxed_in": "r²SCAN+rVV10", "starting_structure": "a measured one from the Crystallography Open Database"}, "ground_state": {"method": "r²SCAN+rVV10", "program": "our DFT code", "energy_above_hull_meV_per_atom": 195, "magnetic_order": "none"}, "notes_on_the_results": {"notes": ["The remaining notes are on the crystal's structure and ground state.", "Its volume ends 7% smaller than in the measured structure from which it began. The calculation leaves out thermal and zero-point expansion."]}, "run_times": {"this_property": ["Our DFT code, r²SCAN+rVV10 single point with Bader charges (70 atoms, 60 k-points): 43 s on 16 vCPUs (Intel Xeon)."]}}